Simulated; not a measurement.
{"formula": "KTlCO3", "space_group": "C2/c", "property": "effective masses", "method": {"name": "r²SCAN without spin–orbit coupling or phonons, as the bare bands' conductivity masses, averaged over each edge's carriers at 300 K", "program": "The DFT code and BoltzTraP2 26.3.1"}, "notes": ["A carrier's mass is the harmonic mean over directions.", "The distance to the next band is the least at one k-point, among the states within 0.1 eV of the edge.", "Spin–orbit coupling on its heavy atoms can change the masses markedly.", "Values are capped at 50 mₑ. A heavier mass is only rough, and the interpolation's noise can make it far too light.", "Coordinates of k are in the reciprocal axes of the conventional cell.", "The remaining notes are on the crystal's structure and ground state.", "The gap in r²SCAN is typically 20 to 30% too narrow, by our tests.", "With spin–orbit coupling a gap in r²SCAN is usually too narrow, so it needn't be nearer the real one than the gap without."], "caution": "Some of these results are doubtful; see the notes after them.", "values": {"electron_mass_mₑ": 0.8, "electron_masses_by_direction_mₑ": {"at 14° from c": 0.41, "at 14° from the normal to the bc plane": 1.0, "along b": 2.8}, "electron_density_of_states_mass_mₑ": 1.6, "effective_density_of_conduction_states_at_300_K_per_cm3": 4.9e+19, "conduction_bottom_at": "zone-boundary point k = (0.5, 0.5, −0.5)", "distance_to_the_next_conduction_band_eV": 0.52, "hole_mass_mₑ": 6.9, "hole_masses_by_direction_mₑ": {"along b": 3.6, "at 5° from a": 6.7, "at 5° from the normal to the ab plane": "over 50"}, "hole_density_of_states_mass_mₑ": 13, "effective_density_of_valence_states_at_300_K_per_cm3": 1.2e+21, "valence_top_at": "Γ", "distance_to_the_next_valence_band_eV": 0.0}, "structure": {"cell": {"a": 5.891, "b": 9.88, "c": 6.793, "beta": 98.39}, "sites": [["K", "4a", 0, 0, 0], ["Tl", "4e", 0, 0.3368, 0.25], ["C", "4e", 0, 0.6583, 0.25], ["O", "4e", 0, 0.7883, 0.25], ["O", "8f", 0.1693, 0.4079, 0.6941]], "relaxed_in": "r²SCAN", "starting_structure": "a calculated one, made by putting other elements into a structure from the Materials Project or the Crystallography Open Database and relaxing it with the learned potential PET-OMat"}, "ground_state": {"method": "r²SCAN", "program": "dft", "energy_above_hull_meV_per_atom": 10, "magnetic_order": "none"}, "notes_on_the_results": {"notes": ["Holes, whose edge lies at Γ: 3.63 mₑ along b, 6.70 at 5° from a and 98 at 5° from the normal to the ab plane, with a harmonic mean of 6.90. Their density-of-states mass, with all bands and valleys, is 13.1 mₑ. At the edge's own wavevector, the next band lies 0.02 eV lower. Among the states within 0.1 eV of the edge, that vertical distance falls to zero.", "HSE06 puts the valence top near k = (0.3, 1, −0.43), so the holes' masses may differ from these."], "on_the_method": {"known_error": "We have no test on bands as narrow as its holes', whose masses depend strongly on the functional, and whose real carriers often hop as small polarons."}}, "run_times": {"this_property": ["r²SCAN single point with band energies, 2 runs (12 atoms, 48 k-points): 8 s (bands at 1 k-point) and 9 s (bands at 77 k-points) on 4 vCPUs.", "r²SCAN single point with band energies, 4 runs (12 atoms, 48 k-points): from 9 s (bands at 290 k-points) to 21 s (bands at 320 k-points) on 16 vCPUs, summing to 55 s.", "BoltzTraP2, band interpolation and Boltzmann transport (12 atoms, 5 bands, 592 irreducible k-points): 8 s on 4 vCPUs (AMD EPYC).", "Together these used 16 vCPU-minutes."]}}